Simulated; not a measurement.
{"formula": "MgZnO2", "space_group": "Pmc2_1", "property": "a dopant's or impurity's charge states, levels and formation energy", "of": {"defect": "Ce on Zn's site"}, "series": ["Guests on Zn's site in MgZnO2 (Pmc2_1)", "Ce on Zn's site in different crystals"], "results": {"r²SCAN": {"method": {"name": "r²SCAN supercell at one k-point, searched from several starting structures in PBEsol, corrected for its size, and set against HSE06's band edges, with the energies of the states that are stable or nearly so from a larger supercell of 160 atoms", "program": "VASP 6.6.1 for the supercells and the alignment of the band edges, and our DFT code for the host's permittivities, gap in HSE06 and competing phases, with our own scripts for the search, the relaxations and the size correction", "known_error": "Levels of a 4f shell weren't checked against measurement. In r²SCAN, Eu's lay 1.1 and 2.9 eV nearer the valence band, in two crystals, than an empirical model of spectra puts them. Formation energies were checked only for 8 interstitial 3d metals in Si, and were 0.43 eV (16%) from measured ones on average, and mostly too low.", "formation_energies": "They are VASP's, all lowered by 0.05 eV, which is our DFT code's difference from it on single points at a charge of +2, each with its own elements. That is because VASP's PAW files here are lighter."}, "values": {"host_band_gap_in_HSE06_eV": 3.87, "stable_charges": [2, 1, 0], "further_charges_may_be_stable": true, "transition_levels": [{"charges": "+2/+1", "above_valence_band_eV": 2.09, "below_conduction_band_eV": 1.78}, {"charges": "+1/0", "above_valence_band_eV": null, "below_conduction_band_eV": null}], "formation_energy_with_fermi_level_at_valence_band_top_eV": {"+2": -3.31, "+1": -1.23, "0": null}, "formation_energy_with_fermi_level_in_mid_gap_eV": 0.55, "growth_for_these_energies": {"favours_the_defect": "most", "chemical_potentials_from_elements_at_0_K_eV": {"Ce": -4.6, "Zn": 0.0}, "in_equilibrium_with": ["the phases into which the crystal would decompose, in its place", "elemental Zn", "solid ZnO from the Materials Project", "solid CeO₂ from the Materials Project"]}, "unpaired_electrons": {"+2": 0, "+1": 1}, "capture_of_a_carrier": {"charge_before": 1, "captures": "hole", "zero_phonon_line_eV": 2.09, "relaxation_energy_eV": 0.81, "mean_phonon_energy_meV": 66, "huang_rhys_factor": 12.3, "classical_barrier_to_nonradiative_capture_eV": 0.51, "emission_peak_if_radiative_eV": 1.28, "emission_width_at_300_K_eV": 0.59}}, "bader_charges": {"method": "Bader's partition of r²SCAN's density in our DFT code, on VASP's structures and spins, in units of e. They are usually much smaller than formal charges.", "by_the_cell's_charge": {"+2": {"guest": 2.31, "atom_that_it_replaces": 1.27, "nearest_neighbours": [{"element": "O", "count": 4, "mean_charge": -1.4, "in_the_perfect_crystal": -1.5}]}, "+1": {"guest": 2.01, "atom_that_it_replaces": 1.27, "nearest_neighbours": [{"element": "O", "count": 4, "mean_charge": -1.49, "in_the_perfect_crystal": -1.5}]}}}, "second_code": {"method": "Our DFT code repeated the stable states in r²SCAN as single points on VASP's structures and spins, with its own PAW files and its own energies of the elements. It then searched each for a lower electronic state, with the spin free and the atoms held. The structures, the band edges, any change in a larger supercell and any hydrogen-like estimate are taken from the first calculation, so those aren't checked.", "levels_above_valence_band": {"(+2/+1)": {"VASP_eV": 2.09, "dft_eV": 2.12, "difference_as_percent_of_the_gap": 0.9}}, "formation_energy_from_the_elements_in_mid_gap": {"VASP_eV": -4.0, "dft_eV": -4.05, "difference_as_percent": -1.2}, "search_by_charge": {"+2": "It found no state more than 0.05 eV lower.", "+1": "It found no state more than 0.05 eV lower."}}, "g0w0": {"method": "Our DFT code ran G₀W₀ from r²SCAN, without spin–orbit coupling, on the host's own cell, with a k-mesh of 4×3×3, and on the defect's closed shells, with the supercell's 64 sites and one k-point. A closed shell's quasiparticle gives the level with the atoms held, and our own code corrects that for the cell's size, taking its charge as a point. VASP's energy of the relaxation that follows is added where an electron leaves, and subtracted where one arrives. A level that takes several electrons at once is the mean of its steps. These levels weren't converged in the cell's size or checked against measurements, and a d or f level can depend strongly on the functional from which G₀W₀ starts.", "host's_gap_eV": 4.8, "levels": {"(+2/+1)": {"r²SCAN's_level_as_percent_of_HSE06's_gap": 54, "doubt": "Our DFT code warned of this quasiparticle, or it mixes several of r²SCAN's orbitals.", "G₀W₀'s_level_above_its_valence_band_eV": 2.07, "as_percent_of_its_gap": 43, "steps": [{"from_charge": 2, "to_charge": 1, "G₀W₀'s_level_with_the_atoms_held_eV": 2.8, "r²SCAN's_relaxation_energy_eV": 0.77, "change_in_a_larger_supercell_eV": 0.04}]}}}}, "HSE06": {"method": {"name": "HSE06 supercell at one k-point, with the atoms relaxed from where r²SCAN left them after a search in PBEsol, and corrected for its size, with r²SCAN's changes of energy in a larger supercell of 160 atoms", "program": "Our DFT code, after the semilocal runs in VASP 6.6.1, with our own scripts for the search, the relaxations and the size correction", "known_error": "Levels of a 4f shell weren't checked against measurement. In r²SCAN, Eu's lay 1.1 and 2.9 eV nearer the valence band, in two crystals, than an empirical model of spectra puts them."}, "values": {"host_band_gap_eV": 3.87, "stable_charges": [2, 1, 0], "further_charges_may_be_stable": true, "transition_levels": [{"charges": "+2/+1", "above_valence_band_eV": 1.83, "below_conduction_band_eV": 2.03}, {"charges": "+1/0", "above_valence_band_eV": null, "below_conduction_band_eV": null}], "capture_of_a_carrier": {"charge_before": 2, "captures": "electron", "zero_phonon_line_eV": 2.03, "relaxation_energy_eV": 1.09, "mean_phonon_energy_meV": 77, "huang_rhys_factor": 14.1, "classical_barrier_to_nonradiative_capture_eV": 0.21, "emission_peak_if_radiative_eV": 0.95, "emission_width_at_300_K_eV": 0.72}}}, "DD-RSH-CAM": {"method": {"name": "DD-RSH-CAM supercell at one k-point, with the atoms relaxed from where r²SCAN left them after a search in PBEsol, and corrected for its size, with r²SCAN's changes of energy in a larger supercell of 160 atoms", "program": "Our DFT code, after the semilocal runs in VASP 6.6.1, with our own scripts for the search, the relaxations and the size correction", "known_error": "Levels of a 4f shell weren't checked against measurement. In r²SCAN, Eu's lay 1.1 and 2.9 eV nearer the valence band, in two crystals, than an empirical model of spectra puts them."}, "values": {"host_band_gap_eV": 5.73, "stable_charges": [2, 1, 0], "further_charges_may_be_stable": true, "transition_levels": [{"charges": "+2/+1", "above_valence_band_eV": 3.1, "below_conduction_band_eV": 2.64}, {"charges": "+1/0", "above_valence_band_eV": null, "below_conduction_band_eV": null}], "capture_of_a_carrier": {"charge_before": 1, "captures": "hole", "zero_phonon_line_eV": 3.1, "relaxation_energy_eV": 1.34, "mean_phonon_energy_meV": 72, "huang_rhys_factor": 18.6, "classical_barrier_to_nonradiative_capture_eV": 0.57, "emission_peak_if_radiative_eV": 1.75, "emission_width_at_300_K_eV": 0.78}}}}, "agreement": "The functionals r²SCAN, HSE06 and DD-RSH-CAM agree that this defect can turn positive (a donor level), and that it is stable at a charge of +2, +1 and 0. A level counts here however deep it is, and needn't dope the crystal. Further charges may be stable in each. The one level that can be compared is (+2/+1): r²SCAN, HSE06 and DD-RSH-CAM put it 54%, 47% and 54% of the way up their gaps, and differ by 7% of the gap. Levels that aren't settled in r²SCAN, HSE06 and DD-RSH-CAM are left out of this comparison, and may differ more. These results aren't independent: the hybrids start from r²SCAN's structures and spins, or from each other's, and try no other charge, and r²SCAN takes HSE06's band edges.", "formation_energy_from_the_elements_in_mid_gap": {"about": "The guest comes from its element at 0 K, and any atom that it replaces returns to its own, so no compound limits their chemical potentials. The Fermi level is in the middle of HSE06's gap, and each method has its own lowest charge there. The elements have r²SCAN's structures and magnetic orders in each method, but for weak moments and moves worth under 0.05 eV, and any change that r²SCAN found in a larger supercell is added in each. Unless it's noted otherwise, the r²SCAN and rev-vdW-DF2 values are VASP's, shifted by our DFT code's difference from it on single points in r²SCAN. The HSE06 value comes from the same code and supercells as its levels, with no dispersion forces. The rev-vdW-DF2 value comes from single points in VASP on r²SCAN's structures and spins, at each charge within 0.5 eV of the lowest in r²SCAN. HSE06's and rev-vdW-DF2's formation energies haven't been checked against measurements.", "r²SCAN": {"program": "VASP, shifted towards our DFT code", "charge": 2, "energy_eV": -4.05}, "HSE06": {"no_value": "It isn't settled in this method."}, "rev-vdW-DF2": {"program": "VASP, shifted towards our DFT code", "charge": 2, "energy_eV": -3.76}, "agreement": {"on_the_sign": "they agree", "spread_eV": 0.29, "spread_as_percent_of_the_mean_size": 7}}, "explaining_quantities": {"about": "These are for the first supercell, and the charges that came out stable, except those whose energy is only an estimate. Each functional relaxes from the last one's structure, and stops once it's predicted to gain under 8 meV more (16 in r²SCAN, after its first step), so distances may be a few hundredths of an Å off its own minimum, or still the last one's. One k-point can split bonds that should be equal, by as much as 6% for a soft centre in a narrow gap, and so a splitting of that size doesn't show a real distortion. A guest's move off its site may be false too. Orbitals are Kohn–Sham ones at the supercell's one k-point, which misses the band edges, and count from that functional's own valence-band top with no correction for the cell's charge, so they aren't transition levels. The nearest atoms needn't all be bonded.", "host_band_edges_on_r²SCAN's_structure_with_the_mean_potentials_aligned": {"r²SCAN": {"valence_band_top_eV": 0.0, "conduction_band_bottom_eV": 2.66}, "HSE06": {"valence_band_top_eV": -0.92, "conduction_band_bottom_eV": 2.95}}, "host_static_permittivity_in_r²SCAN_principal_values": [6.5, 6.9, 7.7], "r²SCAN": {"moments_and_shares": "within VASP's atomic spheres", "nearest_atoms_of_the_replaced_atom_Å": {"O": [1.97, 1.98, 1.98, 1.99]}, "by_charge": {"+2": {"no_atom_moved_in_this_functional": true, "nearest_atoms_Å": {"O": [2.12, 2.12, 2.12, 2.19]}, "guest_off_its_site_Å": 0.17, "largest_move_of_a_host_atom_Å": 0.29, "the_cell's_moment_μB": 0, "highest_filled_orbital": {"eV": -0.13, "percent_on_the_guest": 0}, "lowest_empty_orbital": {"eV": 1.24, "percent_on_the_guest": 99}}, "+1": {"nearest_atoms_Å": {"O": [2.22, 2.22, 2.22, 2.27]}, "guest_off_its_site_Å": 0.09, "largest_move_of_a_host_atom_Å": 0.29, "the_cell's_moment_μB": 1, "moment_on_the_guest_μB": 0.94, "highest_filled_orbital": {"eV": 3.08, "percent_on_the_guest": 99}, "lowest_empty_orbital": {"eV": 3.47, "percent_on_the_guest": 19}}}}, "HSE06": {"moments_and_shares": "Hirshfeld's and Voronoi's, in our DFT code", "nearest_atoms_of_the_replaced_atom_Å": {"O": [1.97, 1.98, 1.98, 1.99]}, "by_charge": {"+2": {"nearest_atoms_Å": {"O": [2.1, 2.1, 2.1, 2.17]}, "guest_off_its_site_Å": 0.16, "largest_move_of_a_host_atom_Å": 0.28, "the_cell's_moment_μB": 0, "highest_filled_orbital": {"eV": -0.14, "percent_on_the_guest": 0}, "lowest_empty_orbital": {"eV": 3.29, "percent_on_the_guest": 95}}, "+1": {"nearest_atoms_Å": {"O": [2.21, 2.21, 2.22, 2.27]}, "guest_off_its_site_Å": 0.09, "largest_move_of_a_host_atom_Å": 0.28, "the_cell's_moment_μB": 1, "moment_on_the_guest_μB": 0.99, "highest_filled_orbital": {"eV": 2.35, "percent_on_the_guest": 95}, "lowest_empty_orbital": {"eV": 4.73, "percent_on_the_guest": 3}}}}, "DD-RSH-CAM": {"moments_and_shares": "Hirshfeld's and Voronoi's, in our DFT code", "nearest_atoms_of_the_replaced_atom_Å": {"O": [1.98, 1.98, 1.98, 1.99]}, "by_charge": {"+2": {"nearest_atoms_Å": {"O": [2.08, 2.08, 2.09, 2.14]}, "guest_off_its_site_Å": 0.13, "largest_move_of_a_host_atom_Å": 0.27, "the_cell's_moment_μB": 0, "highest_filled_orbital": {"eV": -0.2, "percent_on_the_guest": 0}, "lowest_empty_orbital": {"eV": 6.34, "percent_on_the_guest": 27}}, "+1": {"nearest_atoms_Å": {"O": [2.21, 2.21, 2.23, 2.27]}, "guest_off_its_site_Å": 0.07, "largest_move_of_a_host_atom_Å": 0.26, "the_cell's_moment_μB": 1, "moment_on_the_guest_μB": 1.0, "highest_filled_orbital": {"eV": 1.07, "percent_on_the_guest": 94}, "lowest_empty_orbital": {"eV": 6.62, "percent_on_the_guest": 2}}}}}, "structure": {"host": {"relaxed_in": "r²SCAN", "relaxed_by": "our DFT code", "cell": {"a": 3.265, "b": 5.614, "c": 5.153}, "sites": [["Mg", "2a", 0, 0.1706, 0], ["Zn", "2b", 0.5, 0.333, 0.5002], ["O", "2a", 0, 0.1638, 0.6163], ["O", "2b", 0.5, 0.3324, 0.1146]], "starting_structure": "an ordered model of a disordered alloy, made by putting other elements into a structure from the Materials Project or the Crystallography Open Database and relaxing it with the learned potential PET-OMat"}, "defect_in_r²SCAN": {"supercell_vectors_Å": [[-6.529, 5.614, 5.153], [-6.529, 5.614, -5.153], [-6.529, -5.614, 5.153]], "the_16_nearest_atoms_from_the_guest_by_charge_Å": {"+2": [["O", 1.76, -1.06, 0.5], ["O", -1.76, -1.06, 0.51], ["O", 0.0, 2.08, 0.44], ["O", 0.0, -0.05, -2.19], ["O", 0.0, -0.04, 2.7], ["Zn", 0.0, 1.97, 2.5], ["Mg", 1.72, -1.02, 2.53], ["Mg", -1.73, -1.02, 2.53], ["Zn", 3.36, -0.01, -0.19], ["Zn", -3.36, -0.02, -0.19], ["Mg", 1.69, 2.92, -0.19], ["Mg", -1.69, 2.92, -0.19], ["Mg", 1.7, -2.94, -0.2], ["Zn", 0.0, 1.9, -2.83], ["Mg", -1.7, -2.94, -0.2], ["Mg", 1.65, -0.96, -2.88]], "+1": [["O", -1.82, -1.1, 0.62], ["O", 0.01, 2.14, 0.57], ["O", 1.83, -1.1, 0.62], ["O", 0.0, -0.04, -2.27], ["O", 0.01, -0.03, 2.88], ["Zn", 0.0, 1.95, 2.57], ["Mg", -1.71, -1.01, 2.6], ["Mg", 1.72, -1.01, 2.59], ["Zn", -3.33, -0.03, -0.09], ["Mg", -1.67, 2.9, -0.09], ["Zn", 3.35, -0.03, -0.09], ["Zn", 0.0, 1.89, -2.77], ["Mg", 1.68, 2.91, -0.09], ["Mg", -1.7, -2.92, -0.1], ["Mg", 1.71, -2.93, -0.1], ["Mg", -1.65, -0.96, -2.81]]}}}, "notes": {"on all the methods": ["Charges from +2 to −2 were calculated, in a supercell of 64 atoms whose images lie 10.0 Å apart. There, at one mean-value k-point, away from Γ, VASP relaxed 31 defect structures with PBEsol, and then, with r²SCAN, the best at each charge that the defect held. A relaxation stops, often at its first step in the second functional, once it is predicted to gain under 4 meV more in the first or 8 meV in the second (16 after its first step), and that gain is counted. One that runs out of steps may have up to 50 meV left. The size correction (after Kumagai and Oba) uses a static permittivity of 6.5 to 7.7 by axis. Of the structures in PBEsol, 8 began from random distortions, at charges of +2 and +1. Where PBEsol left other forms near the best there, the lowest few were relaxed in r²SCAN too. That stage found no clearly lower state that is counted.", "Only the nearest neighbours are listed, so longer bonds may be left out.", "Every value leaves out spin–orbit coupling, which in r²SCAN hardly changes the host's gap.", "The host was relaxed with its symmetry kept. On a coarser k-mesh that both codes took, VASP's gap with the supercell's PAW files differs from our DFT code's in HSE06 by −0.040 eV (−1.0%), and in DD-RSH-CAM by −0.059 eV (−1.0%). The conduction-band bottom is set by our DFT code's gap, so depths below it from VASP's cells would change by as much against VASP's own.", "DD-RSH-CAM's share of exact exchange comes from the electronic permittivity in r²SCAN, and wasn't made self-consistent. Fitted to the screening in the random-phase approximation on r²SCAN's bands, its inverse range is 1.39 Å⁻¹.", "The search can still miss a lower structure. In 91 settled defects of a random sample, twelve further random starting structures at each charge that they held lowered the least energy at some Fermi level by over 0.1 eV in 11, in r²SCAN's first supercell. The median of those falls was 0.4 eV (17% of the gap), and the largest 1.9 eV. Counting unstable charges too, 27 of 424 states fell by over 0.1 eV. This record's values include no such further random structures.", "To scale any error here, 0.1 eV is 2.6% of this crystal's gap in HSE06. The tests and other runs of ours that the methods' notes cite mostly used earlier builds of the programs."], "on r²SCAN": ["Aligned by the mean electrostatic potential, HSE06's valence-band top lies 0.92 eV below r²SCAN's, and its conduction-band bottom 0.29 eV above r²SCAN's, whose gap is 2.66 eV with the supercell's settings. Unless it is said below, a deep level stays put while those edges move, so its depth changes by that edge's shift.", "With r²SCAN, VASP also relaxed the states that are stable or nearly so in a larger supercell, of 160 atoms whose images lie 13.1 Å apart, and corrected them likewise. That changed their energies by −0.04 eV at +2 and +0.01 eV at +1. The results include those changes, while the structures and the relaxation that follows a capture are the first cell's. Any other charge takes the change of the nearest one that was repeated. Counting from the valence-band top, the first cell alone gave (+2/+1) at 2.05 eV; (+1/0) not settled.", "The level (+1/0) isn't given: a further electron may well be held like the one before it, but this method can't show how deeply. It isn't known whether the defect can turn negative.", "At a charge of +2, it has 4 O at 2.12 to 2.19 Å, where Zn had 4 O at 1.98 Å. At a charge of +1, with one unpaired electron and 96% of the atoms' spin on one Ce, it has 4 O at 2.22 to 2.27 Å, where Zn had 4 O at 1.98 Å.", "These energies put the crystal 51 meV per atom above its competing phases of other formulas, so it is taken as level with them, which narrows the chemical potentials' range or fixes them.", "At a charge of +1 the defect can capture a hole from the valence-band top, which frees 2.09 eV. The atoms then move, by 1.5 amu^½ Å in mass-weighted distance, and give 0.81 eV to phonons, so the emission peaks at 1.28 eV. Of that relaxation, 0.32 eV is the correction for the cell's size, mostly for the ions' polarisation beyond it. The motion and its forces are only those within the cell. By the forces that set off that motion, the phonons' mean energy is 66 meV, and so the Huang–Rhys factor is 12. That makes the band 0.54 eV wide at half its height in the cold, and 0.59 eV at 300 K. The two states' parabolas cross 0.51 eV up, which is the classical barrier to capture without light. Any error in HSE06's gap passes into these energies. Stiff modes rule the phonons' mean energy, so the Huang–Rhys factor is a lower bound. This isn't the light of a transition within Ce's own d or f shells, which wasn't calculated. In our tests of an earlier version of this method in GaN, emission peaks were 0.15 to 0.9 eV too low, or 4 to 26% of its gap.", "Where Ce has a partly filled d or f shell, its levels are less sure, since r²SCAN misplaces such a shell. Spin–orbit coupling is left out, though it is strong in the f shell of Ce.", "These further numbers aren't settled. By r²SCAN's own states, at +2, +1 and 0, (+1/0) lies 0.65 eV inside the conduction band.", "These numbers aren't settled, and are only for information. With the Fermi level at the valence-band top, the formation energy came out at 2.56 eV or less at a charge of 0. A bound isn't a run's energy, but that of the next charge with a weakly bound carrier added.", "O₂ is taken as no richer than at 1000 K and 1 bar, and all else is at 0 K. With the Fermi level less than 1.66 eV above the valence-band top its energy is below zero, so it would form until it had pushed the Fermi level back. No growth is in equilibrium with so unstable a crystal. ", "The size correction reaches 1.8 eV in the first supercell, so the energy at a charge of +2 is less sure. HSE06 often makes so wide a gap too narrow, by a few tenths of an eV or, in the widest, by over 2 eV, so levels may lie further from one edge or both than is given, and one just inside the true gap may be missed. The edges' error also passes into the formation energies of charged states, and of those with a shallow or localised carrier.", "The chemical potentials rest on energies at 0 K in r²SCAN, by our DFT code, of the elements, the host and any competing phases, each relaxed within its symmetry and searched for lower magnetic states in small cells. Those phases were picked from lists of known and predicted crystals by earlier calculations and learned potentials' estimates, so one may have been missed. Unmeasured cells that seem to be only the host with a little of the guest weren't counted."], "on HSE06": ["Our DFT code then relaxed the perfect cell and three of the defect's structures in HSE06, on the same lattice. The perfect cell's atoms moved by up to 0.01 Å, which gained 0.01 eV, and the defect's structures were given the same moves beforehand. The valence-band top and the gap of 3.87 eV are HSE06's by our DFT code for the crystal's own cell, whose atoms were relaxed likewise, but on a k-mesh and with its symmetry kept. That hardly changed the gap.", "At each structure's end our DFT code searched for a lower electronic state, with the net spin free. The atoms were held in that search, so it can miss a state that is lower only once they have moved. At a charge of 0 it found a state 0.80 eV lower, with a net moment of 2.0 μB, which isn't counted, since a carrier is in a band or a wide orbital there, which gains too much by exchange with itself in so small a cell.", "With r²SCAN, VASP also relaxed the states that are stable or nearly so in a larger supercell, of 160 atoms whose images lie 13.1 Å apart, and corrected them likewise. That changed their energies by −0.04 eV at +2 and +0.01 eV at +1. HSE06 wasn't run in that cell, and its energies at those charges are given the same changes. Any other charge takes the change of the nearest one that was repeated.", "As the Fermi level rises through the gap, the defect's charge goes from +2 to +1, then 0. (+2/+1) lies 1.83 eV above the valence-band top and 2.03 eV below the conduction-band bottom. (+1/0) isn't settled: at a charge of 0, a further electron may well be held like the one before it, but this method can't show by how much. It isn't known whether the defect can turn negative.", "Counting from the valence-band top, the study from r²SCAN's energies, in the same gap, has (+2/+1) at 2.09 eV; (+1/0) not settled.", "At a charge of +2, it has 4 O at 2.10 to 2.17 Å, where Zn had 4 O at 1.98 Å. At a charge of +1, with one unpaired electron and 97% of the atoms' spin on one Ce, it has 4 O at 2.21 to 2.27 Å, where Zn had 4 O at 1.98 Å.", "The defect's own relaxation in HSE06 gained 0.04 eV at +2, 0.01 eV at +1 and 0.01 eV at 0.", "At a charge of +2 the defect can capture an electron from the conduction-band bottom, which frees 2.03 eV. The atoms then move, by 1.6 amu^½ Å in mass-weighted distance, and give 1.09 eV to phonons, so the emission peaks at 0.95 eV. Of that relaxation, 0.32 eV is the correction for the cell's size, mostly for the ions' polarisation beyond it. The motion and its forces are only those within the cell. By the forces that set off that motion, the phonons' mean energy is 77 meV, and so the Huang–Rhys factor is 14. That makes the band 0.68 eV wide at half its height in the cold, and 0.72 eV at 300 K. The two states' parabolas cross 0.21 eV up, which is the classical barrier to capture without light. Any error in HSE06's gap passes into these energies. Stiff modes rule the phonons' mean energy, so the Huang–Rhys factor is a lower bound. This isn't the light of a transition within Ce's own d or f shells, which wasn't calculated. This hybrid's light, as it's calculated here, wasn't checked against measurement.", "Where Ce has a partly filled d or f shell, its levels are less sure, since its starting structures and spins come from semilocal functionals, and a hybrid too can misplace such a shell. Spin–orbit coupling is left out, though it is strong in the f shell of Ce.", "These further numbers aren't settled. By HSE06's own states, at +2, +1 and 0, (+1/0) lies 1.36 eV inside the conduction band.", "HSE06 often makes so wide a gap too narrow, by a few tenths of an eV or, in the widest, by over 2 eV, so levels may lie further from one edge or both than is given, and one just inside the true gap may be missed."], "on DD-RSH-CAM": ["Our DFT code then relaxed the perfect cell and three of the defect's structures in DD-RSH-CAM, on the same lattice. The perfect cell's atoms moved by up to 0.01 Å, which gained 0.01 eV, and the defect's structures were given the same moves beforehand. The valence-band top and the gap of 5.73 eV are DD-RSH-CAM's by our DFT code for the crystal's own cell, whose atoms were relaxed likewise, but on a k-mesh and with its symmetry kept. That widened the gap by 0.01 eV. DD-RSH-CAM's share of exact exchange falls from 100% at short range to 30% at long range, which is the inverse of the crystal's electronic permittivity, and is half way between at 0.3 Å.", "At each structure's end our DFT code searched for a lower electronic state, with the net spin free. The atoms were held in that search, so it can miss a state that is lower only once they have moved. At a charge of 0 it found a state 1.44 eV lower, with a net moment of 2.0 μB, which isn't counted, since a carrier is in a band or a wide orbital there, which gains too much by exchange with itself in so small a cell.", "With r²SCAN, VASP also relaxed the states that are stable or nearly so in a larger supercell, of 160 atoms whose images lie 13.1 Å apart, and corrected them likewise. That changed their energies by −0.04 eV at +2 and +0.01 eV at +1. DD-RSH-CAM wasn't run in that cell, and its energies at those charges are given the same changes. Any other charge takes the change of the nearest one that was repeated.", "As the Fermi level rises through the gap, the defect's charge goes from +2 to +1, then 0. (+2/+1) lies 3.10 eV above the valence-band top and 2.64 eV below the conduction-band bottom. (+1/0) isn't settled: at a charge of 0, a further electron may well be held like the one before it, but this method can't show by how much. It isn't known whether the defect can turn negative.", "Counting from the valence-band top, the study from r²SCAN's energies, in HSE06's gap of 3.9 eV, has (+2/+1) at 2.09 eV; (+1/0) not settled. That puts (+2/+1) 1.78 eV below HSE06's conduction-band bottom.", "At a charge of +2, it has 4 O at 2.08 to 2.14 Å, where Zn had 4 O at 1.98 Å. At a charge of +1, with one unpaired electron and 98% of the atoms' spin on one Ce, it has 4 O at 2.21 to 2.27 Å, where Zn had 4 O at 1.98 Å.", "The defect's own relaxation in DD-RSH-CAM gained 0.10 eV at +2, 0.02 eV at +1 and 0.12 eV at 0.", "At a charge of +1 the defect can capture a hole from the valence-band top, which frees 3.10 eV. The atoms then move, by 1.6 amu^½ Å in mass-weighted distance, and give 1.34 eV to phonons, so the emission peaks at 1.75 eV. Of that relaxation, 0.34 eV is the correction for the cell's size, mostly for the ions' polarisation beyond it. The motion and its forces are only those within the cell. By the forces that set off that motion, the phonons' mean energy is 72 meV, and so the Huang–Rhys factor is 19. That makes the band 0.73 eV wide at half its height in the cold, and 0.78 eV at 300 K. The two states' parabolas cross 0.57 eV up, which is the classical barrier to capture without light. Any error in DD-RSH-CAM's gap passes into these energies. Stiff modes rule the phonons' mean energy, so the Huang–Rhys factor is a lower bound. This isn't the light of a transition within Ce's own d or f shells, which wasn't calculated. This hybrid's light, as it's calculated here, wasn't checked against measurement.", "Where Ce has a partly filled d or f shell, its levels are less sure, since its starting structures and spins come from semilocal functionals, and a hybrid too can misplace such a shell. Spin–orbit coupling is left out, though it is strong in the f shell of Ce.", "These further numbers aren't settled. By DD-RSH-CAM's own states, at +2, +1 and 0, (+1/0) lies 1.77 eV inside the conduction band.", "In our tests on oxides of Zn, Cd or main-group metals, DD-RSH-CAM's gap was usually wider than the measured one, in nine of them by 0.7 eV on average. So this gap may be too wide, and levels may lie nearer one edge or both than is given."]}, "run_times": ["HSE06 single point, with a search for lower states, in our DFT code, 2 runs (64 atoms): 159 to 1,422 s each on 8 vCPUs (AMD EPYC, Intel Xeon).", "HSE06 relaxation, with a search for lower states, in our DFT code, 4 runs (64 atoms): 133 to 3,837 s each on 8 vCPUs (AMD EPYC, Intel Xeon).", "HSE06 band edges of the host in our DFT code (8 atoms): 12 s on 16 vCPUs (AMD EPYC).", "HSE06 relaxation of the host's own cell in our DFT code (8 atoms): 16 s on 8 vCPUs (AMD EPYC).", "HSE06 band edges of the host in our DFT code (8 atoms): 24 s on 8 vCPUs (AMD EPYC).", "DD-RSH-CAM single point, with a search for lower states, in our DFT code, 2 runs (64 atoms): 238 to 240 s each on 8 vCPUs (AMD EPYC, Intel Xeon).", "DD-RSH-CAM relaxation, with a search for lower states, in our DFT code, 4 runs (64 atoms): 191 to 6,325 s each on 8 vCPUs (AMD EPYC, Intel Xeon).", "DD-RSH-CAM band edges of the host in our DFT code (8 atoms): 14 s on 16 vCPUs (AMD EPYC).", "DD-RSH-CAM relaxation of the host's own cell in our DFT code (8 atoms): 81 s on 8 vCPUs (Intel Xeon).", "DD-RSH-CAM band edges of the host in our DFT code (8 atoms): 54 s on 8 vCPUs (Intel Xeon).", "HSE06 single point of a reference in our DFT code, 2 runs (1 to 2 atoms): 25 to 28 s each on 8 vCPUs (AMD EPYC).", "r²SCAN single point, with a search for lower states, in our DFT code, 3 runs (64 atoms): 29 to 123 s each on 8 vCPUs (AMD EPYC, Intel Xeon).", "r²SCAN single point of a reference in our DFT code, 2 runs (1 to 2 atoms): 3 to 6 s each on 8 vCPUs (AMD EPYC).", "G₀W₀ of the host in our DFT code (8 atoms): 10 s on 16 vCPUs (AMD EPYC).", "G₀W₀ of a doped supercell in our DFT code (64 atoms): 36 s on 16 vCPUs (AMD EPYC)."]}